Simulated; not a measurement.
{"formula": "Sr2ZnS3", "space_group": "Pnma", "property": "infrared spectrum", "method": {"name": "r²SCAN, from the harmonic vibrations at Γ and the Born charges", "program": "dft", "known_error": "In our tests of r²SCAN on 200 measured infrared and Raman lines of 41 crystals, half of the frequencies were within 1.6% and nine in ten within 7%, soft ones worst, but no intensity was compared with a measurement."}, "notes": ["By symmetry, the optical modes are 12Ag + 6B1g + 12B2g + 6B3g, seen in Raman spectra alone; 11B1u + 5B2u + 11B3u, seen in infrared spectra alone; and 6Au, seen in neither.", "Only a few kinds of bond are examined in naming a mode's motion, so it may also stretch others.", "The lines are at their harmonic, transverse frequencies. Stability away from Γ wasn't calculated. Intensities are areas, averaged over directions and for a mole of the formula as it's written. A relative one has the largest as 100, and is null where symmetry forbids the line. Brackets give the direction of the field that is absorbed. Only the main shares of the kinetic energy are given.", "The remaining notes are on the crystal's structure and ground state.", "The gap in r²SCAN is typically 20 to 30% too narrow, by our tests."], "values": {"infrared_active_lines": 27, "strongest_line_cm-1": 191, "its_intensity_km_per_mol": 522, "total_intensity_km_per_mol": 2032, "highest_polar_longitudinal_frequency_cm-1": 331, "lines": [{"frequency_cm-1": 49, "symmetry": "Ag", "relative_intensity": null, "raman_active": true, "kinetic_energy": "Sr 62%, S 22%, Zn 16%"}, {"frequency_cm-1": 51, "symmetry": "Au", "relative_intensity": null, "raman_active": false, "kinetic_energy": "Sr 57%, S 25%, Zn 18%"}, {"frequency_cm-1": 53, "symmetry": "B1g", "relative_intensity": null, "raman_active": true, "kinetic_energy": "Sr 55%, S 26%, Zn 19%"}, {"frequency_cm-1": 60, "symmetry": "B1u (∥ c)", "relative_intensity": 0, "raman_active": false, "kinetic_energy": "Sr 62%, Zn 19%, S 19%"}, {"frequency_cm-1": 77, "symmetry": "B2g", "relative_intensity": null, "raman_active": true, "kinetic_energy": "Sr 61%, S 21%, Zn 18%"}, {"frequency_cm-1": 80, "symmetry": "B3g", "relative_intensity": null, "raman_active": true, "kinetic_energy": "Sr 85%"}, {"frequency_cm-1": 81, "symmetry": "B1g", "relative_intensity": null, "raman_active": true, "kinetic_energy": "Sr 85%"}, {"frequency_cm-1": 81, "symmetry": "B2u (∥ b)", "relative_intensity": 0, "raman_active": false, "kinetic_energy": "Sr 81%, S 19%"}, {"frequency_cm-1": 81, "symmetry": "Ag", "relative_intensity": null, "raman_active": true, "kinetic_energy": "Sr 74%, Zn 16%"}, {"frequency_cm-1": 85, "symmetry": "B3u (∥ a)", "relative_intensity": 0, "raman_active": false, "kinetic_energy": "Sr 82%"}, {"frequency_cm-1": 85, "symmetry": "B2g", "relative_intensity": null, "raman_active": true, "kinetic_energy": "Sr 72%, Zn 22%"}, {"frequency_cm-1": 88, "symmetry": "Ag", "relative_intensity": null, "raman_active": true, "kinetic_energy": "Sr 79%"}, {"frequency_cm-1": 91, "symmetry": "B3u (∥ a)", "relative_intensity": 0, "raman_active": false, "kinetic_energy": "Sr 41%, Zn 38%, S 22%"}, {"frequency_cm-1": 95, "symmetry": "B3g", "relative_intensity": null, "raman_active": true, "kinetic_energy": "Zn 79%"}, {"frequency_cm-1": 96, "symmetry": "B2g", "relative_intensity": null, "raman_active": true, "kinetic_energy": "Sr 61%, Zn 22%, S 18%"}, {"frequency_cm-1": 98, "symmetry": "B3u (∥ a)", "relative_intensity": 1, "raman_active": false, "kinetic_energy": "Sr 81%"}, {"frequency_cm-1": 100, "symmetry": "Ag", "relative_intensity": null, "raman_active": true, "kinetic_energy": "Sr 46%, Zn 39%"}, {"frequency_cm-1": 103, "symmetry": "Au", "relative_intensity": null, "raman_active": false, "kinetic_energy": "Zn 63%, Sr 24%"}, {"frequency_cm-1": 107, "symmetry": "B1g", "relative_intensity": null, "raman_active": true, "kinetic_energy": "Zn 64%, Sr 22%"}, {"frequency_cm-1": 108, "symmetry": "B2u (∥ b)", "relative_intensity": 0, "raman_active": false, "kinetic_energy": "Zn 63%, Sr 25%"}, {"frequency_cm-1": 109, "symmetry": "Au", "relative_intensity": null, "raman_active": false, "kinetic_energy": "Sr 99%"}, {"frequency_cm-1": 109, "symmetry": "B3g", "relative_intensity": null, "raman_active": true, "kinetic_energy": "Sr 94%"}, {"frequency_cm-1": 115, "symmetry": "B1u (∥ c)", "relative_intensity": 8, "raman_active": false, "kinetic_energy": "Sr 43%, Zn 38%, S 20%"}, {"frequency_cm-1": 117, "symmetry": "B1u (∥ c)", "relative_intensity": 0, "raman_active": false, "kinetic_energy": "Sr 52%, Zn 35%"}, {"frequency_cm-1": 118, "symmetry": "B2g", "relative_intensity": null, "raman_active": true, "kinetic_energy": "Zn 52%, Sr 32%, S 16%"}, {"frequency_cm-1": 126, "symmetry": "Ag", "relative_intensity": null, "raman_active": true, "kinetic_energy": "Zn 42%, Sr 37%, S 22%"}, {"frequency_cm-1": 127, "symmetry": "B3u (∥ a)", "relative_intensity": 28, "raman_active": false, "kinetic_energy": "Sr 55%, Zn 23%, S 22%"}, {"frequency_cm-1": 130, "symmetry": "B1u (∥ c)", "relative_intensity": 8, "raman_active": false, "kinetic_energy": "Sr 56%, S 36%"}, {"frequency_cm-1": 131, "symmetry": "B2g", "relative_intensity": null, "raman_active": true, "kinetic_energy": "Sr 56%, Zn 22%, S 22%"}, {"frequency_cm-1": 131, "symmetry": "B3u (∥ a)", "relative_intensity": 0, "raman_active": false, "kinetic_energy": "Sr 50%, Zn 34%, S 16%"}, {"frequency_cm-1": 141, "symmetry": "B1u (∥ c)", "relative_intensity": 15, "raman_active": false, "kinetic_energy": "Sr 74%, S 25%"}, {"frequency_cm-1": 142, "symmetry": "Ag", "relative_intensity": null, "raman_active": true, "kinetic_energy": "Sr 65%, S 27%"}, {"frequency_cm-1": 155, "symmetry": "B2g", "relative_intensity": null, "raman_active": true, "kinetic_energy": "Sr 76%"}, {"frequency_cm-1": 167, "symmetry": "B1u (∥ c)", "relative_intensity": 0, "raman_active": false, "kinetic_energy": "Sr 42%, S 41%, Zn 17%"}, {"frequency_cm-1": 167, "symmetry": "B3u (∥ a)", "relative_intensity": 8, "raman_active": false, "kinetic_energy": "S 91%"}, {"frequency_cm-1": 172, "symmetry": "B2g", "relative_intensity": null, "raman_active": true, "kinetic_energy": "S 78%, Sr 19%"}, {"frequency_cm-1": 178, "symmetry": "Au", "relative_intensity": null, "raman_active": false, "kinetic_energy": "S 98%"}, {"frequency_cm-1": 178, "symmetry": "B3g", "relative_intensity": null, "raman_active": true, "kinetic_energy": "S 98%"}, {"frequency_cm-1": 180, "symmetry": "B2u (∥ b)", "relative_intensity": 7, "raman_active": false, "kinetic_energy": "S 80%, Sr 19%"}, {"frequency_cm-1": 182, "symmetry": "B1g", "relative_intensity": null, "raman_active": true, "kinetic_energy": "S 80%, Sr 20%"}, {"frequency_cm-1": 184, "symmetry": "Ag", "relative_intensity": null, "raman_active": true, "kinetic_energy": "S 81%"}, {"frequency_cm-1": 189, "symmetry": "Au", "relative_intensity": null, "raman_active": false, "kinetic_energy": "S 79%, Sr 19%"}, {"frequency_cm-1": 191, "symmetry": "B2u (∥ b)", "relative_intensity": 100, "raman_active": false, "kinetic_energy": "S 75%, Sr 22%"}, {"frequency_cm-1": 193, "symmetry": "B3g", "relative_intensity": null, "raman_active": true, "kinetic_energy": "S 85%"}, {"frequency_cm-1": 194, "symmetry": "B1g", "relative_intensity": null, "raman_active": true, "kinetic_energy": "S 81%, Sr 16%"}, {"frequency_cm-1": 202, "symmetry": "B1u (∥ c)", "relative_intensity": 64, "raman_active": false, "kinetic_energy": "S 79%"}, {"frequency_cm-1": 206, "symmetry": "B3u (∥ a)", "relative_intensity": 52, "raman_active": false, "kinetic_energy": "S 76%, Sr 17%"}, {"frequency_cm-1": 208, "symmetry": "Ag", "relative_intensity": null, "raman_active": true, "kinetic_energy": "S 79%, Sr 17%"}, {"frequency_cm-1": 222, "symmetry": "B2g", "relative_intensity": null, "raman_active": true, "kinetic_energy": "S 85%"}, {"frequency_cm-1": 226, "symmetry": "Ag", "relative_intensity": null, "raman_active": true, "kinetic_energy": "S 90%"}, {"frequency_cm-1": 241, "symmetry": "Au", "relative_intensity": null, "raman_active": false, "kinetic_energy": "S 85%", "motion": "stretches Zn–S"}, {"frequency_cm-1": 241, "symmetry": "B2u (∥ b)", "relative_intensity": 32, "raman_active": false, "kinetic_energy": "S 85%", "motion": "stretches Zn–S"}, {"frequency_cm-1": 245, "symmetry": "B3u (∥ a)", "relative_intensity": 9, "raman_active": false, "kinetic_energy": "S 72%, Zn 26%", "motion": "stretches Zn–S"}, {"frequency_cm-1": 248, "symmetry": "B2g", "relative_intensity": null, "raman_active": true, "kinetic_energy": "S 94%"}, {"frequency_cm-1": 250, "symmetry": "B1u (∥ c)", "relative_intensity": 8, "raman_active": false, "kinetic_energy": "S 83%, Zn 16%", "motion": "stretches Zn–S"}, {"frequency_cm-1": 250, "symmetry": "B3g", "relative_intensity": null, "raman_active": true, "kinetic_energy": "S 87%", "motion": "stretches Zn–S"}, {"frequency_cm-1": 250, "symmetry": "B1g", "relative_intensity": null, "raman_active": true, "kinetic_energy": "S 86%", "motion": "stretches Zn–S"}, {"frequency_cm-1": 253, "symmetry": "Ag", "relative_intensity": null, "raman_active": true, "kinetic_energy": "S 75%, Zn 24%", "motion": "stretches Zn–S"}, {"frequency_cm-1": 254, "symmetry": "B1u (∥ c)", "relative_intensity": 3, "raman_active": false, "kinetic_energy": "S 82%, Zn 16%"}, {"frequency_cm-1": 258, "symmetry": "B3u (∥ a)", "relative_intensity": 17, "raman_active": false, "kinetic_energy": "S 81%"}, {"frequency_cm-1": 268, "symmetry": "B2g", "relative_intensity": null, "raman_active": true, "kinetic_energy": "S 82%"}, {"frequency_cm-1": 277, "symmetry": "B3u (∥ a)", "relative_intensity": 4, "raman_active": false, "kinetic_energy": "S 73%, Zn 22%", "motion": "stretches Zn–S"}, {"frequency_cm-1": 282, "symmetry": "Ag", "relative_intensity": null, "raman_active": true, "kinetic_energy": "S 82%, Zn 17%", "motion": "stretches Zn–S"}, {"frequency_cm-1": 291, "symmetry": "B1u (∥ c)", "relative_intensity": 10, "raman_active": false, "kinetic_energy": "S 85%", "motion": "stretches Zn–S"}, {"frequency_cm-1": 309, "symmetry": "B1u (∥ c)", "relative_intensity": 10, "raman_active": false, "kinetic_energy": "S 89%", "motion": "stretches Zn–S"}, {"frequency_cm-1": 312, "symmetry": "B3u (∥ a)", "relative_intensity": 4, "raman_active": false, "kinetic_energy": "S 93%", "motion": "stretches Zn–S"}, {"frequency_cm-1": 316, "symmetry": "B2g", "relative_intensity": null, "raman_active": true, "kinetic_energy": "S 86%", "motion": "stretches Zn–S"}, {"frequency_cm-1": 321, "symmetry": "Ag", "relative_intensity": null, "raman_active": true, "kinetic_energy": "S 87%", "motion": "stretches Zn–S"}, {"frequency_cm-1": 330, "symmetry": "B2g", "relative_intensity": null, "raman_active": true, "kinetic_energy": "S 78%, Zn 17%", "motion": "stretches Zn–S"}]}, "structure": {"cell": {"a": 8.481, "b": 4.072, "c": 16.438}, "sites": [["Sr", "4c", 0.0804, 0.25, 0.2149], ["Sr", "4c", 0.2424, 0.25, 0.9579], ["Zn", "4c", 0.128, 0.25, 0.6338], ["S", "4c", 0.0061, 0.25, 0.4006], ["S", "4c", 0.1812, 0.25, 0.7737], ["S", "4c", 0.3737, 0.25, 0.5719]], "relaxed_in": "r²SCAN", "starting_structure": "a calculated one from the Materials Project"}, "ground_state": {"method": "r²SCAN", "program": "dft", "energy_above_hull_meV_per_atom": 36, "magnetic_order": "none"}, "notes_on_the_results": {"notes": ["The Born charges, as means over directions and each element's atoms, are 2.50 for Sr, 1.85 for Zn and −2.28 for S. A line's dipole needn't follow from the mean Born charges, since their principal values run from 1.84 to 2.89 for Sr and from −2.94 to −1.82 for S."]}, "run_times": {"this_property": ["r²SCAN DFPT Γ-point phonons, permittivity and Born charges with their ground state (24 atoms, 30 k-points, further k-points of its own for the field's response): 2.3 min on 16 vCPUs (AMD EPYC)."]}}